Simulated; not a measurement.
{"formula": "C13H10N2O", "space_group": "P2_1", "property": "relaxed structure and formation energy", "method": {"name": "r²SCAN+rVV10", "program": "dft", "known_error": "On molecular and organic crystals with hydrogen in our tests, none with a Hubbard U, it put 14 formation energies 0.1 eV per atom below their measured enthalpies, and made volumes 5% too small, on average. Its competing phases and elements may have used any of our builds. Put on one zero, their energies agreed within 0.13 meV per atom in nine of ten, but about one magnetic run in fifty ended in another state."}, "notes": ["The hull is built from a list of measured and predicted phases of these elements, in the same method. Most of those were relaxed by a learned potential and then loosely by DFT, which in a few left the potential's cell as it was.", "The formation energy leaves out zero-point energy, which matters with so much hydrogen, and in our tests those of compounds rich in N–H bonds lay 0.06 to 0.19 eV per atom below their measured enthalpies.", "The cohesive energy is relative to free atoms, and not to free molecules.", "An organic compound can lie far above the hull and still keep, since its bonds change only over high barriers.", "The groups are judged by their atoms' distances, and leave out bonds to metals.", "A label such as C1 counts that element's sites, in the structure's order.", "The formation energy is relative to graphite, H₂ molecules, O₂ molecules and N₂ molecules.", "Our list of phases has no other structure of this formula, so none was compared.", "In a crystal of molecules, the gap in r²SCAN+rVV10 was typically 35 to 45% narrower than by G₀W₀ in our tests."], "values": {"formation_energy_eV_per_atom": -0.096, "energy_above_hull_meV_per_atom": 167, "cohesive_energy_eV_per_atom": 5.33, "band_gap_eV": 2.77, "gap_is_direct": false, "least_direct_gap_eV": 3.03, "density_g_per_cm3": 1.51, "volume_Å3_per_atom": 8.91, "magnetic_order": "none", "covalent_groups_of_non_metals_per_formula_unit": {"C13H10N2O": 1}, "dimensions_of_bonding": 0, "is_polar": true, "nearest_neighbours_Å": {"H–N": 1.02, "H–O": 1.02, "C–H": 1.08, "C–N": 1.33, "C–O": 1.35, "C–C": 1.38}, "neighbours": {"C1, C3, C6, C8, C9, C11, C12 and C13": "1 H at 1.08 Å and 2 C at 1.38 to 1.40 Å (C–C–C 116 to 122°)", "C2": "3 C (1 at 1.40, 1 at 1.41 and 1 at 1.44 Å)", "C4": "1 O at 1.35 Å and 2 C at 1.39 and 1.41 Å", "C5": "2 N at 1.33 and 1.36 Å and 1 C at 1.44 Å", "C7 and C10": "1 N at 1.37 to 1.38 Å and 2 C at 1.39 to 1.41 Å", "H1, H3, H4, H5, H6, H7, H8 and H10": "1 C at 1.08 Å", "H2": "1 O at 1.02 Å, facing 1 N at 1.60 Å (O–H···N 152°)", "H9": "1 N at 1.02 Å, facing 1 O at 1.92 Å (N–H···O 153°)", "O": "1 H at 1.02 Å and 1 C at 1.35 Å", "N1": "2 C at 1.33 and 1.38 Å (106° apart)", "N2": "1 H at 1.02 Å and 2 C at 1.36 and 1.37 Å (C–N–C 108°)"}, "lowest_mixture_of_other_formulas": [{"formula": "C", "share_of_atoms": 0.481}, {"formula": "NH3·H2O", "space_group": "Pbca", "share_of_atoms": 0.269, "formation_energy_eV_per_atom": -0.675}, {"formula": "NH3", "space_group": "P2_13", "share_of_atoms": 0.154, "formation_energy_eV_per_atom": -0.365, "structure_is_from": "the Materials Project"}, {"formula": "CH4", "space_group": "I-43m", "share_of_atoms": 0.096, "formation_energy_eV_per_atom": -0.258, "structure_is_from": "the Materials Project"}], "energy_above_that_mixture_meV_per_atom": 167}, "structure": {"cell": {"a": 3.708, "b": 21.925, "c": 5.707, "beta": 93.43}, "sites": [["C", "2a", 0.0176, 0, 0.1252], ["C", "2a", 0.0371, 0.3944, 0.7582], ["C", "2a", 0.0912, 0.4409, 0.9244], ["C", "2a", 0.138, 0.9085, 0.4617], ["C", "2a", 0.1545, 0.3325, 0.8049], ["C", "2a", 0.1824, 0.0137, 0.3449], ["C", "2a", 0.249, 0.2358, 0.7618], ["C", "2a", 0.2427, 0.9684, 0.5121], ["C", "2a", 0.2696, 0.1755, 0.6863], ["C", "2a", 0.3978, 0.2523, 0.9863], ["C", "2a", 0.4169, 0.651, 0.938], ["C", "2a", 0.4333, 0.7108, 0.86], ["C", "2a", 0.4383, 0.1338, 0.8389], ["H", "2a", 0.0235, 0.5354, 1.0061], ["H", "2a", 0.1052, 0.825, 0.5546], ["H", "2a", 0.1563, 0.1621, 0.5145], ["H", "2a", 0.2177, 0.4301, 0.0953], ["H", "2a", 0.2693, 0.0599, 0.3846], ["H", "2a", 0.286, 0.6168, 0.8249], ["H", "2a", 0.3219, 0.7243, 0.6879], ["H", "2a", 0.373, 0.9784, 0.6827], ["H", "2a", 0.4281, 0.3403, 0.143], ["H", "2a", 0.4607, 0.0866, 0.7849], ["O", "2a", 0.2054, 0.8648, 0.6248], ["N", "2a", 0.0995, 0.2868, 0.6529], ["N", "2a", 0.3318, 0.3137, 0.0076]], "relaxed_in": "r²SCAN+rVV10", "before_relaxation": {"source": "a measured one from the Crystallography Open Database", "space_group": "P2_1", "cell": {"a": 3.766, "b": 22.03, "c": 5.801, "beta": 94.52}, "sites": [["C", "2a", 0.029, 0, 0.1283], ["C", "2a", 0.0295, 0.3951, 0.7566], ["C", "2a", 0.0817, 0.4417, 0.9203], ["C", "2a", 0.1443, 0.9096, 0.4606], ["C", "2a", 0.1508, 0.3337, 0.8023], ["C", "2a", 0.1944, 0.0139, 0.3458], ["C", "2a", 0.2518, 0.2373, 0.7636], ["C", "2a", 0.2517, 0.9689, 0.51], ["C", "2a", 0.2736, 0.1773, 0.6891], ["C", "2a", 0.3984, 0.254, 0.9846], ["C", "2a", 0.4137, 0.6532, 0.9386], ["C", "2a", 0.4313, 0.7129, 0.8626], ["C", "2a", 0.4424, 0.136, 0.8406], ["H", "2a", 0.0069, 0.5308, 0.9857], ["H", "2a", 0.111, 0.8258, 0.557], ["H", "2a", 0.1763, 0.1653, 0.5401], ["H", "2a", 0.1962, 0.4327, 0.0681], ["H", "2a", 0.2676, 0.0543, 0.3808], ["H", "2a", 0.3018, 0.6235, 0.839], ["H", "2a", 0.3321, 0.725, 0.714], ["H", "2a", 0.3652, 0.9785, 0.6575], ["H", "2a", 0.414, 0.3394, 0.114], ["H", "2a", 0.4613, 0.0949, 0.7939], ["O", "2a", 0.2089, 0.866, 0.6262], ["N", "2a", 0.0972, 0.2882, 0.654], ["N", "2a", 0.3299, 0.315, 0.0057]]}}, "measured": ["Measured at 90 K: a = 3.766 Å, b = 22.030 Å, c = 5.801 Å and β = 94.52° (Konoshima et al., Physical chemistry chemical physics : PCCP, 2012; COD 7215128). The relaxed volume is 3.5% smaller. In the measured cell, the relaxed fractional coordinates put every atom but H within 0.06 Å of its measured place, and every H within 0.19 Å. A measured place of H is often rough, above all where it was found with X-rays, which hardly see H and put it too near the atom that it is bonded to."], "notes_on_the_results": {"notes": ["DFT reaches this structure both by itself and after a learned potential has taken the relaxation's first steps. No distortion of lower symmetry was looked for, except any that an order of spins or orbitals brings, so the crystal may be unstable against one.", "The strongest bonds, judged by their lengths, form separate C₁₃H₁₀ON₂ groups, and the shortest contact between those is H–O at 1.92 Å. Between atoms other than H it is O–N at 2.86 Å.", "No moments survive from a start with parallel spins.", "The band gap is indirect, from Γ to the zone-boundary point k = (0.5, 0, −0.5). The least direct gap lies at the zone-boundary point k = (0, 0, 0.5). Here k is in the reciprocal axes of the conventional cell."]}, "run_times": {"relaxation_and_ground_state": ["The learned potential PET-MAD, first guess at the structure, which DFT may not use (52 atoms): 31 s on 4 vCPUs (Intel Xeon).", "r²SCAN+rVV10 single point, 2 runs (52 atoms, spin-polarised): 18 s (21 k-points) and 18 s (24 k-points) on 16 vCPUs (AMD EPYC).", "r²SCAN+rVV10 relaxation, 5 runs (52 atoms): from 18 s (24 k-points, 2 steps) to 40 s (21 k-points, 15 steps) on 16 vCPUs, summing to 2.4 min.", "r²SCAN+rVV10 single point with band energies, 3 runs (52 atoms, 24 k-points): from 11 s (bands at 11 k-points) to 29 s (bands at 93 k-points) on 16 vCPUs (AMD EPYC), summing to 59 s.", "Together these used 65 vCPU-minutes."]}}